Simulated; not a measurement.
{"formula": "AgAuCd2", "space_group": "Fm-3m", "property": "orbital make-up of the electronic states", "method": {"name": "r²SCAN, with Löwdin's projections of the states", "program": "our DFT code", "known_error": "In our tests on 61 crystals, our DFT code and VASP agreed within 0.05 eV on a centre and 1 point on a share nine times in ten, but another choice of orbitals often changes a share by 10 to 60% of itself, and typically moves a centre by 0.1 eV, or by 0.3 for an early metal's d and 0.7 for a metal's p."}, "notes": ["Our DFT code projects the states on free atoms' orbitals, made orthogonal by Löwdin's method, and our own script averages over energy, so counts and shares are approximate.", "A shell's centre is the mean energy of the middle 80% of its filled states, over all its element's atoms, and its marks are the means around their 10% and 90% points. Its count includes its share of the bonds, so a formally empty shell has one too.", "In our tests against measurement (in arXiv:1505.05245 and arXiv:2007.11150), r²SCAN put the d states of Zn and Cd 1.6 to 3.2 eV too high.", "Energies are from the Fermi level, and states are counted down to −12 eV, or −17 for Cd 4d. A shell may have gaps between its marks, so its centre is a mean and needn't be a level. Weight in a distant band can pull a mark far out, and the centre too.", "Densities of states are of both spins, and are converged to about 5%, except beside narrow peaks and in dips. Those at the Fermi level are averaged over about 0.1 eV, so beside a steep edge they take in its tail.", "These states are calculated without spin–orbit coupling, which would split Au 5d."], "caution": "Some of these results are doubtful; see the notes after them.", "values": {"filled_shells": {"Ag 4d": {"electrons_per_atom": 9.9, "centre_eV": -5.2, "lower_mark_eV": -6.1, "upper_mark_eV": -4.3}, "Au 5d": {"electrons_per_atom": 9.8, "centre_eV": -4.77, "lower_mark_eV": -6.0, "upper_mark_eV": -4.0}, "Cd 4d": {"electrons_per_atom": 10.0, "centre_eV": -9.44, "lower_mark_eV": -9.8, "upper_mark_eV": -8.8}}, "states_at_the_fermi_level_per_eV_per_atom": 0.24, "mean_states_per_eV_per_atom_in_ranges_from_the_fermi_level": {"−1.5 to 0 eV": 0.28, "−0.3 to 0 eV": 0.25, "0 to 0.3 eV": 0.24, "0 to 1.5 eV": 0.21}, "shares_at_the_fermi_level_percent": {"Au 5d": 5, "Ag 4d": 3, "Cd 4d": 1, "the rest": 92}, "states_at_the_fermi_level_per_eV_per_atom_of_its_element": {"Ag 4d": 0.025, "Au 5d": 0.046, "Cd 4d": 0.005}}, "structure": {"cell": {"a": 6.691}, "sites": [["Ag", "4a", 0, 0, 0], ["Au", "4b", 0.5, 0.5, 0.5], ["Cd", "8c", 0.25, 0.25, 0.25]], "relaxed_in": "r²SCAN", "starting_structure": "a measured one from the Crystallography Open Database"}, "ground_state": {"method": "r²SCAN", "program": "our DFT code", "energy_above_hull_meV_per_atom": 3, "magnetic_order": "none"}, "notes_on_the_results": {"notes": ["Within 1.5 eV of the Fermi level the density of states, per eV and atom and averaged over about 0.1 eV, is highest (0.30) at −1.45 eV. Within 1.5 eV of the Fermi level it is lowest (0.18) at +1.25 eV.", "The rest of the states lies in shells that aren't named, such as most elements' outer s, or in no orbital, as between the atoms. At the Fermi level it is so large that the named shells are a poor description. Most metals' empty p shells aren't projected on, so their neighbours' counts and shares take in part of that weight."]}, "run_times": {"this_property": ["Our DFT code, r²SCAN single point with density of states (4 atoms, 9×9×9 k-mesh, 17×17×17 k-mesh for the density of states): 11 s on 4 vCPUs (AMD EPYC)."]}}